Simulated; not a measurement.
{"formula": "TlCaMnBr5", "space_group": "C2/c", "property": "magnetic ordering temperature, exchange couplings and magnons", "method": {"name": "r²SCAN+U+rVV10 (U = 1.7 eV on Mn) fit to collinear orders' energies, with a classical Monte Carlo", "program": "The DFT code and UppASD 6.0.2", "known_error": "On oxides and fluorides with a U it was mostly too low, and came within a quarter of the measured ordering temperature for 7 of 9 in our first test but only 1 of 11 in a second, where it gave 0.1 to 2 times the measured one, and it was far too high for a ferromagnetic iodide."}, "notes": ["These values belong to the calculated collinear order, which may well not be the real one, and another order would have others.", "The couplings are from the energies of collinear orders, with the relaxed crystal held. 13 runs were made, in cells of up to 32 atoms. The k-meshes have 8 to 27 points.", "The Curie–Weiss temperature is much rougher than an ordering temperature, and can have the wrong sign where couplings compete.", "With the same couplings, quantum spins S would have mean-field and Curie–Weiss temperatures (S + 1)/S times as large as these classical ones.", "With a U the couplings and magnons may still be too strong. Classical spins order too low, which can hide that in the temperature.", "The values leave out spin–orbit coupling.", "The remaining notes are on the crystal's structure and ground state.", "In our tests on five chlorides and bromides, the gap in r²SCAN with a U was up to 1.5 eV too narrow.", "With spin–orbit coupling a gap in r²SCAN+U+rVV10 is usually too narrow, so it needn't be nearer the real one than the gap without.", "r²SCAN+U+rVV10 can choose the wrong magnetic order, or give one to a crystal that really has none."], "caution": "Some of these results are doubtful; see the notes after them.", "values": {"neel_temperature_K": null}, "structure": {"cell": {"a": 9.25, "b": 12.476, "c": 10.085, "beta": 111.96}, "sites": [["Tl", "4e", 0, 0.3495, 0.25], ["Ca", "4a", 0, 0, 0], ["Mn", "4e", 0, 0.68, 0.25], ["Br", "4e", 0, 0.0936, 0.25], ["Br", "8f", 0.1282, 0.2079, 0.6187], ["Br", "8f", 0.1804, 0.4324, 0.9531]], "relaxed_in": "r²SCAN+U+rVV10 (U = 1.7 eV on Mn)", "starting_structure": "a calculated one from the Alexandria database"}, "ground_state": {"method": "r²SCAN+U+rVV10", "program": "dft", "energy_above_hull_meV_per_atom": 64, "magnetic_order": "antiferromagnetic", "kind_of_order_is_decided_in_this_method": false}, "notes_on_the_results": {"notes": ["The fit is too poor for any of the figures below to be given as a value. Such a misfit comes from couplings of more than two spins, from orbitals that are filled differently in different orders, or from longer couplings than could be fitted.", "They are fitted to E = −Σ J e·e over pairs of unit vectors, so a positive J favours parallel spins. There are 5 couplings, out to 9.2 Å, which take in those of longer bonds. Of the couplings, 1 is too small to tell from none, and taken as none. The fit misses the energies by 0.04 meV per spin, where those energies span 0.37 meV per spin. The spins are Mn 5.0 μB, by the orders' net moments.", "The chief couplings in meV, each with the first atom's number of such neighbours and how their spins lie: Mn–Mn −0.04 (2 at 5.69 Å, opposed), −0.05 (4 at 7.77 Å, parallel), −0.05 (2 at 8.20 Å, opposed), −0.06 (2 at 9.25 Å, parallel).", "All of one atom's couplings add up to: Mn −0.14 meV. In such a sum each counts as positive where it favours this order. In the model, parallel spins lie 0.18 meV per spin above this order, with the structure held.", "Cooled in UppASD, the model ends in a spiral or canted state, 0.20 meV per spin below this order. In that state the Mn–Mn pairs at 7.77 Å that are parallel in this order have a mean cosine of −0.81, and the Mn–Mn pairs at 9.25 Å that are parallel in this order have a mean cosine of +0.31.", "In a classical Monte Carlo (UppASD) the cooled state orders at 0.60 K, against 1.0 K in mean field. That state isn't the collinear order that was calculated. The Curie–Weiss temperature is −1.9 K for these classical spins.", "The remaining notes are on the crystal's structure and ground state.", "The magnetic order is undecided, since the lowest states are too close to rank with confidence.", "The gap depends on the order: in r²SCAN+U+rVV10 and on the same k-points, another state, with a net moment of 5.0 μB per formula unit, has a gap that is 0.08 eV narrower."]}, "run_times": {"this_property": ["r²SCAN+U+rVV10 single point, 13 runs (spin-polarised): from 12 s (16 atoms, 3×3×3 k-mesh) to 28 s (32 atoms, 12 k-points) on 16 vCPUs (Intel Xeon), summing to 4.3 min.", "UppASD, classical Heisenberg Monte Carlo temperature scan with the model's ground state (2 spins and 10 couplings per cell, supercells of some thousands of spins): 37 s on 16 vCPUs (AMD EPYC).", "Together these used 78 vCPU-minutes."]}}